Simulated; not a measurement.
{"formula": "PbO2", "space_group": "C2/m", "property": "relaxed structure and formation energy", "method": {"name": "r²SCAN", "program": "dft", "known_error": "On oxides and halides in our tests, it missed measured formation enthalpies by 0.07 eV per atom and volumes by 1% on average. Its competing phases and elements may have used one too. Put on one zero, their energies agreed within 0.13 meV per atom in nine of ten, but about one magnetic run in fifty ended in another state."}, "notes": ["The values with spin–orbit coupling rest on a further run, with no atom moved. All the others leave it out. In our tests on four compounds of Pb, formation energies lay 0.12 eV per atom below measured enthalpies on average without the coupling, and 0.03 below with it.", "The hull is built from a list of measured and predicted phases of these elements, in the same method. Most of those were relaxed by a learned potential and then loosely by DFT, which in a few left the potential's cell as it was.", "Without spin–orbit coupling, which lowers free atoms of Tl, Pb, Bi and Po, the cohesive energy is too high.", "A label such as Pb1 counts that element's sites, in the structure's order.", "The formation energy is relative to fcc Pb and O₂ molecules."], "caution": "Some of these results are doubtful; see the notes after them.", "values": {"formation_energy_eV_per_atom": -0.919, "energy_above_hull_meV_per_atom": 45, "cohesive_energy_eV_per_atom": 3.75, "band_gap_eV": 0.07, "gap_is_direct": false, "least_direct_gap_eV": 0.16, "density_g_per_cm3": 9.01, "volume_Å3_per_atom": 14.69, "magnetic_order": "none", "formation_energy_with_spin_orbit_eV_per_atom": -0.834, "band_gap_with_spin_orbit_eV": 0.09, "least_direct_gap_with_spin_orbit_eV": 0.18, "dimensions_of_bonding": 3, "is_polar": false, "nearest_neighbours_Å": {"Pb–O": 2.15}, "neighbours": {"Pb1": "6 O (2 at 2.15 and 4 at 2.18 Å) [PbO₆ octahedron, angles 78 to 102°]", "Pb2": "6 O (1 at 2.16, 4 at 2.19 and 1 at 2.23 Å) [PbO₆ octahedron, angles 78 to 102°]", "O1": "3 Pb (1 at 2.15 and 2 at 2.19 Å)", "O2": "3 Pb (2 at 2.19 and 1 at 2.23 Å)", "O3": "3 Pb (1 at 2.16 and 2 at 2.18 Å)"}, "shortest_distances_of_other_pairs_Å": {"Pb–Pb": 3.38}, "lowest_mixture_of_other_formulas": [{"formula": "Pb2O3", "space_group": "P2_1/c", "share_of_atoms": 0.833, "formation_energy_eV_per_atom": -1.097, "structure_is_from": "the Materials Project"}, {"formula": "O2", "space_group": "C2/m", "share_of_atoms": 0.167, "formation_energy_eV_per_atom": -0.028, "structure_is_from": "the Materials Project"}], "energy_above_that_mixture_meV_per_atom": -1}, "measured": ["Measured on PbO2 (tetragonal, P42/mnm): cohesive energy 3.3235 eV per atom (0 K).", "Measured on PbO2 (P42/mnm): cohesive energy 3.34 eV per atom (heats of formation).", "Measured on PbO2 (P42/mnm): cohesive energy 232 kcal/mol.", "Measured on PbO2 (β, P42/mnm): density 9.375 g/cm³ (single crystal).", "Measured on PbO2 (plattnerite, P42/mnm): density 9.375 g/cm³ (given as specific gravity).", "Measured on PbO2 (phase not stated): density 9375 kg/m³ (tetragonal).", "Measured on PbO2 (tetragonal, P42/mnm): formation enthalpy -277.4 kJ/mol, or -0.9584 eV/atom (298 K).", "Measured on PbO2 (tetragonal, P42/mnm): formation enthalpy -277.4 kJ/mol (298 K).", "Measured on PbO2 (tetragonal, P42/mnm): formation enthalpy -277 kJ/mol, or -0.957 eV/atom.", "Measured on PbO2 (β, P42/mnm): optical gap 1.7 eV.", "Measured on PbO2 (P42/mnm): volume 13.87 Å³/atom (diffraction)."], "structure": {"cell": {"a": 15.581, "b": 3.396, "c": 5.018, "beta": 95.19}, "sites": [["Pb", "2a", 0, 0, 0], ["Pb", "4i", 0.3413, 0, 0.4544], ["O", "4i", 0.0903, 0, 0.351], ["O", "4i", 0.2335, 0, 0.7183], ["O", "4i", 0.4302, 0, 0.149]], "relaxed_in": "r²SCAN", "before_relaxation": {"source": "a calculated one from the Open Quantum Materials Database", "space_group": "C2/m", "cell": {"a": 16.119, "b": 3.41, "c": 4.721, "beta": 90.93}, "sites": [["Pb", "2a", 0, 0, 0], ["Pb", "4i", 0.3402, 0, 0.4924], ["O", "4i", 0.1095, 0, 0.2672], ["O", "4i", 0.2211, 0, 0.7279], ["O", "4i", 0.4483, 0, 0.2288]]}}, "notes_on_the_results": {"notes": ["DFT reaches this structure both by itself and after a learned potential has taken the relaxation's first steps. No distortion of lower symmetry was looked for, except any that an order of spins or orbitals brings, so the crystal may be unstable against one.", "With a gap as narrow as this crystal's, r²SCAN can put the wrong valley lowest, as it does in Ge.", "The crystal's relaxation moved far from the starting structure.", "Through its 6 O, Pb1 shares edges with 2 Pb, and corners with 8 Pb (Pb–O–Pb 128°). Through its 6 O, Pb2 shares edges with 4 Pb, and corners with 4 Pb (Pb–O–Pb 128°).", "The crystal lies 45 meV per atom above another structure of this formula, a measured one (COD 9014175) in space group P4_2/mnm. That structure has a formation energy of −0.964 eV per atom and 14.1 Å³ per atom, and is listed with 12 atoms in its primitive cell. On its own mesh of k-points, that structure's gap is 0.1 eV in r²SCAN (a full calculation, which looks between those k-points, may find it up to 1 eV narrower, or closed).", "No moments survive from a start with parallel spins.", "The band gap is indirect, from the zone-boundary point k = (1, 0, 0) to Γ. The least direct gap lies at Γ. Here k is in the reciprocal axes of the conventional cell.", "Spin–orbit coupling changes the gap by at most a third, and on average narrows the direct gaps by under a third of the least one, so the bands are taken not to be inverted by it.", "In r²SCAN, a gap as narrow as this crystal's is often half the real one, or less."]}, "run_times": {"relaxation_and_ground_state": ["The learned potential PET-MAD, first guess at the structure, which DFT may not use (9 atoms): 11 s on 4 vCPUs (AMD EPYC).", "r²SCAN single point, 5 runs (9 atoms): from 9 s (80 k-points, spin-polarised) to 15 s (240 k-points) on 4 vCPUs (AMD EPYC), summing to 59 s.", "r²SCAN single point (9 atoms, 750 k-points): 18 s on 16 vCPUs (AMD EPYC).", "r²SCAN relaxation, 2 runs (9 atoms): 6 s (120 k-points, 2 steps) and 17 s (288 k-points, 7 steps) on 16 vCPUs (AMD EPYC).", "r²SCAN relaxation (9 atoms, 80 k-points, 8 steps): 18 s on 4 vCPUs (AMD EPYC).", "r²SCAN single point with band energies (9 atoms, 336 k-points, bands at 496 k-points): 14 s on 16 vCPUs (AMD EPYC).", "r²SCAN single point with band energies (9 atoms, 336 k-points, bands at 20 k-points): 14 s on 4 vCPUs (AMD EPYC).", "r²SCAN+SOC single point with band energies, 2 runs (9 atoms, 240 k-points): 11 s (bands at 12 k-points) and 18 s (with a search for the band edges over many further k-points) on 16 vCPUs (AMD EPYC).", "Together these used 29 vCPU-minutes."]}}